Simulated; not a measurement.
{"formula": "DyCuGe", "space_group": "P6_3mc", "property": "relaxed structure and ground state", "method": {"name": "AM05", "program": "VASP 6.6.1", "in_general": "The crystal is relaxed with density functional theory in VASP, a plane-wave PAW code, using AM05, a GGA functional, with spin. DFT starts from a learned potential's guess (PET-MAD or PET-OMat) where that lies near the starting structure, and from the starting structure too where the guess goes far. A few collinear magnetic orders are tried wherever a moment survives, and the relaxation keeps the starting symmetry unless such an order lowers it. All this is at 0 K, for perfectly ordered crystals, without zero-point energy, spin–orbit coupling, a Hubbard U or long-range dispersion forces. VASP gives the energies, forces and stresses, and our own optimiser moves the atoms and the cell, with the stress corrected for the finite cutoff.", "caveats": ["Holding 4f in the core can leave false steps in formation energy against La and Lu, which keep it in the valence. We haven't measured them in AM05. A frozen 4f shell overstates the lanthanides' contraction. In our r²SCAN tests against measured cells, insulators' volumes were typically 2% too large with Pr or Nd and 1 to 2% too small with Dy to Tm, against 0.5% too large with Y, La or Lu.", "Our PAW files hold the 4f electrons of Dy in the core, as those of a trivalent ion, so its 4f moments and levels are left out unless a method treats that shell by name."]}, "notes": ["Dy is calculated as trivalent, with its 4f electrons held in the core, so their moment and levels are left out.", "Holding 4f in the core can leave false steps in formation energy against La and Lu, which keep it in the valence. We haven't measured them in AM05. A frozen 4f shell overstates the lanthanides' contraction. In our r²SCAN tests against measured cells, insulators' volumes were typically 2% too large with Pr or Nd and 1 to 2% too small with Dy to Tm, against 0.5% too large with Y, La or Lu."], "values": {"volume_Å3_per_atom": 18.09, "density_g_per_cm3": 9.14, "formation_energy_eV_per_atom": -0.722, "band_gap_eV": 0.0, "magnetic_order_without_4f_moments": "none"}, "structure": {"cell": {"a": 4.213, "c": 7.06}, "sites": [["Dy", "2a", 0, 0, 0], ["Cu", "2b", "1/3", "2/3", 0.2151], ["Ge", "2b", "1/3", "2/3", 0.7748]], "relaxed_in": "AM05", "starting_structure": "a calculated one from the Materials Project", "before_relaxation": {"space_group": "P6_3mc", "cell": {"a": 4.232, "c": 7.203}, "sites": [["Dy", "2a", 0, 0, 0], ["Cu", "2b", "1/3", "2/3", 0.2139], ["Ge", "2b", "1/3", "2/3", 0.7758]]}}, "notes_on_the_results": {"notes": ["Relaxed DyCuGe: space group P6_3mc, 6 atoms in the primitive cell, 18.09 Å³ per atom, 9.14 g/cm³", "Neighbours: Dy has 6 Cu (3 at 2.87 and 3 at 3.16 Å), 6 Ge (3 at 2.91 and 3 at 3.11 Å) and 2 Dy at 3.53 Å. Cu has 4 Ge (3 at 2.47 and 1 at 3.11 Å) and 6 Dy (3 at 2.87 and 3 at 3.16 Å). Ge has 4 Cu (3 at 2.47 and 1 at 3.11 Å) and 6 Dy (3 at 2.91 and 3 at 3.11 Å).", "Formation energy: −0.722 eV per atom, from hcp Dy (space group P6_3/mmc), fcc Cu (space group Fm-3m) and Ge (space group Fd-3m).", "Magnetism: no moments. No lower state came from starting with parallel spins. Dy's 4f moment is left out, since its 4f electrons are held in the core.", "Band gap (AM05): none, so it is a metal. Its electrons could fill whole bands, but these overlap the next by at least 1.08 eV. The density of states at the Fermi level, averaged over about 0.1 eV, is 0.15 per eV per atom."]}, "run_times": {"this_calculation": ["The learned potential PET-OMat, first guess at the structure, which DFT may not use (6 atoms): 9 s on 4 vCPUs (Intel Xeon).", "VASP, AM05 single point, 4 runs (6 atoms): from 21 s (320 k-points, light settings) to 49 s (75 k-points, spin-polarised, light settings) on 16 vCPUs, summing to 2.4 min.", "The learned potential PET-OMat, finite-difference Hessian to precondition DFT's relaxation (6 atoms): 9 s on 4 vCPUs (Intel Xeon).", "VASP, AM05 relaxation (6 atoms, 196 k-points, 3 steps): 3.2 min on 16 vCPUs (AMD EPYC).", "VASP, AM05 single point with band energies (6 atoms, 600 k-points, bands at 125 k-points): 72 s on 16 vCPUs (Intel Xeon).", "Together these used 1.8 vCPU-hours."]}}